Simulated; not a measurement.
{"formula": "Nb5B6", "space_group": "Cmmm", "property": "phonon-limited electrical resistivity", "method": {"name": "Harmonic phonons and their coupling to the electrons by linear response in r²SCAN, without spin–orbit coupling, and then the Boltzmann equation, whose result our own script scales to the converged plasma energy", "program": "dft", "known_error": "In our tests it gave 0.35 to 1.6 times the measured resistivities of 37 compounds, and typically 0.85 times."}, "notes": ["The mesh of phonons stands for a supercell 13 Å wide. The electrons' smearing of 0.4 eV, with which the phonons were calculated, can hide a weak charge-density wave. For the sums over the Fermi surface, the phonons and their coupling were interpolated onto a much denser mesh.", "The resistivity that is given without an axis is the inverse of the conductivity's mean over directions, the mean free path is a mean too, and the plasma energy a root mean square.", "In our tests on 20 superconductors, λ in r²SCAN was typically 1.5 times the value inferred from experiment."], "structure": {"cell": {"a": 3.154, "b": 22.802, "c": 3.305}, "sites": [["Nb", "2a", 0, 0, 0], ["Nb", "4i", 0, 0.3858, 0], ["Nb", "4j", 0, 0.1943, 0.5], ["B", "4i", 0, 0.2726, 0], ["B", "4j", 0, 0.0817, 0.5], ["B", "4j", 0, 0.4604, 0.5]], "relaxed_in": "r²SCAN", "starting_structure": "a calculated one from the Materials Project"}, "values": {"resistivity_300K_microohm_cm": 12, "resistivity_by_axis_300K_microohm_cm": {"a": 11, "b": 12, "c": 14}, "resistivity_rise_300K_percent_per_K": 0.46, "resistivity_77K_microohm_cm": 0.81, "resistivity_of_8nm_wire_along_best_of_three_axes_300K_microohm_cm": 24, "current_weighted_mean_free_path_300K_nm": 11, "drude_lifetime_300K_fs": 15, "electronic_thermal_conductivity_by_wiedemann_franz_300K_W_per_m_K": 59, "plasma_energy_eV": 5.0, "plasma_energy_by_axis_eV": {"a": 5.3, "b": 5.1, "c": 4.8}, "root_mean_square_fermi_speed_1e6_m_per_s": 0.63, "states_of_both_spins_at_fermi_level_per_eV_per_atom": 0.27, "electron_phonon_coupling_lambda": 0.33, "transport_electron_phonon_coupling": 0.34, "phonon_energy_below_which_half_of_the_transport_coupling_lies_meV": 30, "phonon_energy_below_which_half_of_the_resistivity_at_77K_lies_meV": 27}, "ground_state": {"method": "r²SCAN", "program": "dft", "energy_above_hull_meV_per_atom": 0, "magnetic_order": "none"}, "notes_on_the_results": {"notes": ["In μΩ cm, the resistivity is 1207 times the transport coupling, λ_tr, over the square of the plasma energy in eV, times 0.80 for how fully 300 K excites the phonons, and times 0.97 for the rest: the current favours the states that scatter least, and the bands change within kT of the Fermi level. The rise with temperature and the value at 77 K are by Ziman's formula, which at 77 K lay 10 to 80% above the full Boltzmann equation in our tests.", "The wire is a square one along a, the best of three directions at right angles, whose walls scatter every electron diffusely. Wires in other directions may differ: in our two tests on cubic metals, they gave up to 7% more in NiAl, and about twice as much in ReO₃.", "The mean free path isn't scaled to the converged plasma energy, and its convergence with the mesh for the Fermi surface wasn't checked. With an eighth of the points on the mesh for the Fermi surface, the resistivity comes out 7% higher, and changes by up to 8% along single directions, and the wire's differs by 6%. That is usually mostly the coarser mesh's own error, and no error bar. The full mesh's density of states is within 3% of the converged one. The phonons' own mesh wasn't refined. At q = (0, 1, 0), q = (0, 1, 0.5), q = (0.5, 0.5, 0) and q = (0.5, 0.5, 0.5) in the reciprocal axes of the cell that is given, where a distortion would double the primitive cell, the phonons are merely interpolated, so an instability there could be missed."]}, "run_times": {"this_property": ["r²SCAN single point (11 atoms, 100 k-points): 5 s on 4 vCPUs (AMD EPYC).", "r²SCAN single point (11 atoms, 880 k-points): 8 s on 16 vCPUs (AMD EPYC).", "r²SCAN relaxation (11 atoms, 495 k-points, 3 steps): 8 s on 16 vCPUs (AMD EPYC).", "r²SCAN DFPT electron–phonon coupling with its ground state, Boltzmann resistivity and Eliashberg equations (11 atoms, 540 k-points, 20-point q-mesh, 4,320-point fine k- and q-mesh): 2.7 h on 60 vCPUs (Intel Xeon).", "Together these used 160 vCPU-hours."]}}